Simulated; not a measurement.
{"material": "amorphous SiO₂/largely crystalline HfO₂ with an oxide layer of 75% P and 25% Y", "family": "dipole layers between amorphous silica and largely crystalline hafnia", "design": {"dopant": "P", "codopant": "Y", "share": 25}, "added_cations_1e14_per_cm2": {"P": 5.44, "Y": 1.81}, "method": "Learned potentials made this structure. NEP89 quenched the two films, and PET-MAD relaxed them, and then, with every mass set to 25 u, melted the middle of the stack at 5000 K, held it at 3200 K for 4.5 ps, cooled it to 1400 K in 9 ps and then to 100 K, and relaxed it. r²SCAN at 500 eV (PAW, Γ point, dipole correction) then relaxed it for up to 12 steps, towards 0.12 eV/Å. Atoms tagged 0 stayed where the potentials put them, and those tagged 2 moved as one body. The undoped stacks' and crystalline oxides' values were calculated beforehand in the DFT code, with the same PAW files. A threshold shift is the vacuum step of a blank, which is the same stack with a layer of HfO₂, less this stack's. Each film's order is measured by the strongest Bragg peak of its outermost 12 cations, which is 1 in a perfect crystal. With only that many atoms, even a glass has a sizeable peak by chance. They are mostly atoms that are held during the melt, so either film can be less ordered nearer the layer. A cell counts only if a chain of bonds to oxygen joins the silica to the hafnia. By our own rule, a bond is within 1.25 times the sum of two covalent radii, or 3.1 Å for Ag, Cd, Hg, Tl, Pb, Bi and Po. This test wasn't applied to the blank's cells, or to those of the check against measurements. In trials with P alone, no chain of bonds joined the silica to the hafnia in 3 of 16 cells. The shift of such a cell is that of two separate faces with the oxide between them, and not of a bonded gate stack.", "check_against_measurements": "This method missed its check: for six elements, differences between mean shifts were 0.32 V off, where 0.25 was allowed and predicting no change gives 0.44. That supports a large change's direction, and not its size. The other quantities are unchecked. No measured shift was compared for P. Measured with Y alone, in other stacks: −0.14 V for 0.1 nm of its oxide, and −0.22 V for 0.7 nm (Zheng et al., IEEE Transactions on Electron Devices, 2022).", "limits": "There is no silicon channel, gate metal or fixed charge, and the layer was put at the interface by hand. The potentials have no explicit long-range electrostatics. PET-MAD's energies favour large dipoles more than r²SCAN's do, so it probably exaggerates differences between layers. The slab's free faces can set its gap. The melt's height is fixed by an assumed volume for each oxide, which the added thickness mostly repeats.", "zero_of_the_shifts": "The blank only adds HfO₂ to HfO₂, which should shift nothing, yet its vacuum step lies 0.26 ± 0.05 V from that of the stack with no layer, for an unknown cause. So the zero of these shifts is unsure by about that much, and those from the blank were mostly more negative than the measured ones.", "threshold_shift_of_all_cells_V": {"mean": -0.42, "standard_error": 0.111, "cells": 114, "mean_from_the_stack_with_no_layer": -0.139}, "r2SCAN": {"vacuum_step_hafnia_less_silica_eV": -1.013, "slab_gap_eV": 3.476, "highest_filled_state_shares": {"Si": 0.0, "O": 0.94, "Hf": 0.06, "P": 0.0, "Y": 0.0}, "lowest_empty_state_shares": {"Si": 0.0, "O": 0.41, "Hf": 0.59, "P": 0.0, "Y": 0.0}, "threshold_shift_V": 0.391, "largest_force_left_eV_per_angstrom": 0.075, "dopants": {"P": {"effective_coordination_number": 3.95, "oxygen_bond_angstrom": 1.535, "share_of_its_oxygens_on_Si": 0.12, "share_of_its_oxygens_on_Hf": 0.75}, "Y": {"effective_coordination_number": 4.99, "oxygen_bond_angstrom": 2.263, "share_of_its_oxygens_on_Si": 0.55, "share_of_its_oxygens_on_Hf": 0.27}}, "strongest_Bragg_peak_of_the_outermost": {"Hf": 1.0, "Si": 0.54}, "fewest_bonds_to_cut_to_part_the_films": 6, "Si_O_Si_bridges": 44, "oxygens_on_one_Si": 8, "O_O_bonds": 0}, "structure_from_the_learned_potentials": {"cell_angstrom": [10.5, 10.5, 30.0], "elements": "Si O O Si Si O O O O Si O O O Si O Si O Si O O O O Si O Si Si Si Si O O Si O O O Si Si Si Si O O O O Si O O O Si O O O O O O O O Si O O O O O O O O O Si O Si O Si O Si O O O Hf O O Hf O Hf Hf Hf O O Hf Hf O Hf O O O Hf O Hf O O O O O Hf Hf O O Hf O Hf O O O O O O Hf Hf O O Hf O O O O O Hf O Hf O O O Hf O Hf O O O Hf Hf O O Hf O O O O P O O O O P P P O O O O O O Y O P Y O O O O O O O P", "tags": "01111010111010101101110001110011001101001000010100111111110111100010000121221121212121122221121111212221221111211112212212112222221221121211212111111111111111111111111111", "positions_angstrom": [[6.169, 8.598, 8.388], [9.004, 9.521, 12.022], [9.726, 3.138, 9.648], [9.99, 10.013, 10.873], [6.968, 5.919, 13.18], [3.147, 6.063, 6.629], [9.664, 4.794, 11.582], [7.966, 6.501, 5.885], [5.448, 8.445, 9.866], [9.497, 6.37, 11.538], [7.789, 1.926, 14.462], [3.481, 0.656, 8.048], [5.708, 5.761, 12.05], [1.668, 5.991, 7.319], [5.673, 9.952, 12.201], [1.436, 3.488, 6.02], [3.53, 0.96, 12.587], [5.161, 0.858, 12.958], [7.749, 8.847, 8.579], [1.5, 4.758, 10.292], [5.076, 0.68, 10.083], [0.985, 10.436, 11.485], [9.06, 3.06, 6.365], [9.16, 4.525, 7.01], [2.323, 1.757, 8.236], [9.943, 3.257, 11.259], [4.12, 5.45, 11.958], [1.78, 6.323, 10.378], [2.502, 4.258, 5.007], [5.231, 5.897, 5.229], [8.924, 7.95, 9.224], [8.543, 6.607, 12.861], [0.892, 1.212, 8.758], [1.892, 6.64, 8.799], [4.892, 9.686, 10.775], [7.501, 2.758, 13.114], [6.396, 6.218, 6.373], [2.428, 10.258, 12.211], [6.425, 4.864, 7.31], [9.197, 1.808, 7.399], [6.61, 7.078, 14.193], [5.918, 7.503, 7.228], [6.14, 3.351, 6.733], [2.119, 2.193, 6.684], [5.834, 2.175, 7.802], [2.837, 2.708, 9.445], [3.899, 4.96, 5.656], [3.332, 9.371, 11.168], [10.445, 3.09, 5.425], [4.702, 3.563, 5.984], [2.128, 9.598, 13.703], [1.008, 2.758, 11.585], [0.535, 6.934, 11.268], [8.791, 2.507, 12.137], [3.246, 6.516, 11.076], [2.278, 3.452, 10.774], [3.648, 3.94, 11.528], [9.268, 0.701, 9.992], [7.493, 2.953, 5.85], [1.546, 7.115, 14.018], [8.475, 7.049, 10.493], [10.164, 8.882, 9.668], [5.601, 8.501, 16.938], [9.209, 6.753, 8.217], [0.376, 6.528, 6.398], [5.028, 0.92, 8.467], [10.092, 8.826, 14.595], [9.854, 1.72, 8.881], [5.696, 10.062, 7.967], [9.309, 6.097, 6.768], [1.32, 4.409, 7.379], [1.13, 8.631, 14.586], [7.322, 10.133, 23.176], [7.576, 7.866, 19.743], [2.068, 2.398, 24.941], [5.572, 3.769, 23.466], [2.595, 1.884, 17.982], [4.082, 9.794, 19.836], [3.824, 6.353, 24.569], [8.121, 7.888, 17.26], [2.072, 3.768, 23.468], [1.683, 2.741, 19.564], [9.071, 9.019, 23.469], [7.032, 9.964, 18.324], [5.575, 5.208, 24.992], [7.245, 9.873, 20.344], [9.228, 6.718, 18.745], [7.321, 7.607, 22.984], [0.324, 6.354, 24.569], [0.319, 7.606, 22.984], [9.072, 7.649, 24.942], [5.98, 0.938, 21.001], [3.801, 8.018, 20.714], [5.574, 10.458, 24.991], [3.687, 5.254, 17.277], [1.681, 9.127, 18.627], [8.767, 6.01, 20.843], [8.899, 3.509, 21.42], [2.069, 7.648, 24.944], [10.299, 2.39, 18.843], [2.071, 9.018, 23.47], [7.324, 6.354, 24.568], [3.817, 7.606, 22.985], [5.67, 4.016, 21.432], [0.322, 1.105, 24.566], [0.322, 10.132, 23.178], [0.49, 5.868, 21.017], [8.133, 5.23, 17.835], [9.055, 9.628, 21.274], [2.88, 7.167, 17.791], [0.318, 2.356, 22.982], [6.081, 2.137, 12.53], [2.145, 9.024, 21.428], [6.885, 1.432, 16.104], [6.955, 6.673, 21.144], [9.072, 10.457, 24.992], [3.816, 2.356, 22.983], [7.238, 2.75, 20.846], [0.324, 4.883, 23.179], [2.073, 10.457, 24.993], [2.506, 6.397, 20.867], [5.569, 2.399, 24.937], [5.041, 6.333, 20.367], [3.799, 4.684, 20.733], [2.075, 5.206, 24.993], [3.822, 1.105, 24.567], [9.069, 2.399, 24.938], [3.822, 4.882, 23.178], [5.57, 7.649, 24.94], [9.072, 3.77, 23.466], [1.717, 0.982, 20.545], [7.323, 1.106, 24.565], [3.821, 10.132, 23.179], [1.859, 3.997, 21.304], [8.585, 1.483, 17.256], [5.572, 9.02, 23.468], [3.867, 0.843, 21.002], [7.318, 2.358, 22.981], [5.758, 8.644, 21.399], [0.479, 9.633, 20.356], [9.073, 5.208, 24.992], [0.04, 7.69, 20.115], [7.323, 4.885, 23.176], [3.762, 2.617, 20.228], [9.291, 1.28, 18.579], [2.931, 1.03, 15.708], [0.16, 5.21, 19.272], [3.822, 3.377, 16.436], [0.307, 7.296, 17.451], [3.55, 1.9, 16.78], [7.044, 8.943, 17.144], [6.863, 4.398, 17.752], [6.726, 3.615, 19.061], [6.816, 3.433, 16.574], [5.642, 5.353, 17.609], [3.876, 7.591, 14.82], [5.417, 0.535, 14.528], [2.533, 5.604, 15.671], [4.124, 9.626, 15.718], [1.836, 8.766, 16.134], [2.897, 6.499, 14.505], [8.106, 8.749, 13.819], [3.466, 5.531, 13.459], [7.392, 9.846, 15.882], [2.937, 4.507, 18.882], [7.302, 4.346, 13.45], [9.954, 10.416, 18.717], [8.216, 1.281, 19.734], [4.953, 1.21, 17.061], [1.617, 8.04, 17.58]]}, "structure_after_r2SCAN": {"cell_angstrom": [10.5, 10.5, 30.0], "elements": "Si O O Si Si O O O O Si O O O Si O Si O Si O O O O Si O Si Si Si Si O O Si O O O Si Si Si Si O O O O Si O O O Si O O O O O O O O Si O O O O O O O O O Si O Si O Si O Si O O O Hf O O Hf O Hf Hf Hf O O Hf Hf O Hf O O O Hf O Hf O O O O O Hf Hf O O Hf O Hf O O O O O O Hf Hf O O Hf O O O O O Hf O Hf O O O Hf O Hf O O O Hf Hf O O Hf O O O O P O O O O P P P O O O O O O Y O P Y O O O O O O O P", "tags": "01111010111010101101110001110011001101001000010100111111110111100010000121221121212121122221121111212221221111211112212212112222221221121211212111111111111111111111111111", "positions_angstrom": [[6.169, 8.598, 8.388], [9.008, 9.493, 12.031], [9.681, 3.13, 9.651], [9.994, 9.998, 10.888], [6.951, 5.92, 13.209], [3.147, 6.063, 6.629], [9.642, 4.79, 11.582], [7.966, 6.501, 5.885], [5.453, 8.457, 9.874], [9.478, 6.366, 11.54], [7.737, 1.922, 14.509], [3.481, 0.656, 8.048], [5.662, 5.761, 12.112], [1.668, 5.991, 7.319], [5.667, 9.974, 12.218], [1.436, 3.488, 6.02], [3.503, 0.948, 12.622], [5.132, 0.86, 12.989], [7.749, 8.847, 8.579], [1.482, 4.755, 10.279], [5.059, 0.674, 10.084], [0.989, 10.409, 11.509], [9.06, 3.06, 6.365], [9.16, 4.525, 7.01], [2.323, 1.757, 8.236], [9.906, 3.251, 11.266], [4.079, 5.445, 11.983], [1.765, 6.318, 10.379], [2.502, 4.258, 5.007], [5.231, 5.897, 5.229], [8.92, 7.949, 9.229], [8.52, 6.608, 12.858], [0.892, 1.212, 8.758], [1.892, 6.64, 8.799], [4.889, 9.689, 10.793], [7.476, 2.758, 13.154], [6.396, 6.218, 6.373], [2.418, 10.23, 12.257], [6.425, 4.864, 7.31], [9.197, 1.808, 7.399], [6.619, 7.081, 14.232], [5.918, 7.503, 7.228], [6.14, 3.351, 6.733], [2.119, 2.193, 6.684], [5.834, 2.175, 7.802], [2.829, 2.716, 9.442], [3.899, 4.96, 5.656], [3.34, 9.353, 11.219], [10.445, 3.09, 5.425], [4.702, 3.563, 5.984], [2.108, 9.57, 13.751], [0.975, 2.753, 11.57], [0.519, 6.925, 11.272], [8.757, 2.514, 12.161], [3.23, 6.507, 11.077], [2.253, 3.45, 10.774], [3.616, 3.936, 11.541], [9.287, 0.693, 10.004], [7.493, 2.953, 5.85], [1.479, 7.098, 14.059], [8.461, 7.038, 10.484], [10.163, 8.873, 9.676], [5.498, 8.428, 16.944], [9.209, 6.753, 8.217], [0.376, 6.528, 6.398], [5.028, 0.92, 8.467], [10.055, 8.843, 14.644], [9.854, 1.72, 8.881], [5.696, 10.062, 7.967], [9.309, 6.097, 6.768], [1.32, 4.409, 7.379], [1.088, 8.614, 14.637], [7.128, 10.002, 23.251], [7.389, 7.774, 19.795], [1.874, 2.267, 25.017], [5.379, 3.638, 23.542], [2.487, 1.777, 18.044], [3.918, 9.676, 19.918], [3.63, 6.222, 24.644], [8.017, 7.842, 17.309], [1.878, 3.637, 23.544], [1.539, 2.629, 19.618], [8.878, 8.888, 23.544], [6.889, 9.883, 18.37], [5.381, 5.076, 25.068], [7.057, 9.768, 20.396], [9.088, 6.652, 18.791], [7.127, 7.476, 23.06], [0.13, 6.223, 24.644], [0.125, 7.475, 23.06], [8.878, 7.518, 25.018], [5.8, 0.823, 21.078], [3.617, 7.895, 20.775], [5.38, 10.327, 25.067], [3.534, 5.172, 17.347], [1.52, 9.048, 18.698], [8.582, 5.914, 20.885], [8.698, 3.412, 21.496], [1.875, 7.517, 25.02], [10.152, 2.275, 18.918], [1.877, 8.887, 23.546], [7.13, 6.223, 24.644], [3.623, 7.475, 23.061], [5.491, 3.905, 21.51], [0.128, 0.974, 24.642], [0.128, 10.001, 23.254], [0.298, 5.736, 21.082], [7.969, 5.173, 17.898], [8.86, 9.512, 21.342], [2.758, 7.093, 17.885], [0.124, 2.225, 23.058], [6.052, 2.141, 12.569], [1.973, 8.921, 21.504], [6.789, 1.388, 16.125], [6.778, 6.578, 21.197], [8.878, 10.326, 25.068], [3.622, 2.225, 23.058], [7.05, 2.643, 20.913], [0.13, 4.752, 23.255], [1.879, 10.326, 25.068], [2.32, 6.28, 20.952], [5.376, 2.268, 25.013], [4.861, 6.214, 20.431], [3.621, 4.575, 20.809], [1.881, 5.075, 25.069], [3.629, 0.974, 24.642], [8.875, 2.268, 25.014], [3.628, 4.752, 23.254], [5.376, 7.518, 25.016], [8.878, 3.639, 23.542], [1.559, 0.869, 20.599], [7.129, 0.975, 24.641], [3.628, 10.001, 23.254], [1.659, 3.882, 21.359], [8.447, 1.395, 17.328], [5.378, 8.889, 23.543], [3.683, 0.72, 21.09], [7.124, 2.227, 23.057], [5.58, 8.519, 21.474], [0.306, 9.527, 20.437], [8.879, 5.077, 25.068], [-0.125, 7.589, 20.18], [7.129, 4.754, 23.252], [3.588, 2.507, 20.328], [9.132, 1.177, 18.658], [2.836, 0.956, 15.761], [-0.012, 5.118, 19.326], [3.661, 3.31, 16.497], [0.201, 7.214, 17.491], [3.438, 1.827, 16.842], [6.93, 8.883, 17.177], [6.714, 4.324, 17.815], [6.574, 3.538, 19.12], [6.692, 3.37, 16.626], [5.481, 5.266, 17.662], [3.824, 7.559, 14.826], [5.358, 0.535, 14.56], [2.469, 5.572, 15.689], [4.05, 9.583, 15.734], [1.771, 8.697, 16.198], [2.834, 6.474, 14.53], [8.088, 8.746, 13.848], [3.374, 5.518, 13.46], [7.29, 9.792, 15.924], [2.788, 4.403, 18.944], [7.288, 4.348, 13.478], [9.777, 10.306, 18.803], [8.049, 1.19, 19.802], [4.858, 1.172, 17.106], [1.501, 7.97, 17.643]]}, "notes_on_the_results": {"note": "This is one small cell. Its step scatters from cell to cell by 0.6 to 1.2 V, depending on the layer, so only the mean of many is a prediction. A state's shares are as the DFT code divides it among the atoms, and another division would give other shares. In 26 of the 114 cells in the mean, cutting 3 bonds or fewer would part the two films. The other 88 have a mean shift of −0.44 ± 0.13 V."}, "run_times": ["melt and quench of 2 cells with the learned potential PET-MAD, 64 runs (170 atoms): 2,610 to 5,539 s each on 4 vCPUs (AMD EPYC, Intel Xeon).", "r²SCAN relaxation, 128 runs (170 atoms): 126 to 662 s each on 16 vCPUs (AMD EPYC, Intel Xeon).", "HSE06 single point, 3 runs (170 atoms): 481 to 887 s each on 16 vCPUs (AMD EPYC, Intel Xeon)."]}